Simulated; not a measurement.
{"material": "amorphous SiO₂/largely crystalline HfO₂ with an oxide layer of 50% Al and 50% Ta, at 10.9×10¹⁴ cations/cm²", "family": "thinner and thicker dipole layers between amorphous silica and largely crystalline hafnia", "design": {"dopant": "Ta", "codopant": "Al", "share": 50, "cations": 12}, "added_cations_1e14_per_cm2": {"Al": 5.44, "Ta": 5.44}, "method": "Learned potentials made this structure. NEP89 quenched the two films, and PET-MAD relaxed them, and then, with every mass set to 25 u, melted the middle of the stack at 5000 K, held it at 3200 K for 4.5 ps, cooled it to 1400 K in 9 ps and then to 100 K, and relaxed it. r²SCAN at 500 eV (PAW, Γ point, dipole correction) then relaxed it for up to 12 steps, towards 0.12 eV/Å. Atoms tagged 0 stayed where the potentials put them, and those tagged 2 moved as one body. The undoped stacks' and crystalline oxides' values were calculated beforehand in the DFT code, with the same PAW files. A threshold shift is the vacuum step of a blank, which is the same stack with a layer of HfO₂, less this stack's. The blank's layer has as many cations as this one. What HSE06 adds to the blank is taken from a blank with eight. No cell was tested for whether bonds still join the silica to the hafnia.", "check_against_measurements": "At this dose the method failed its check. With La, Al and Y, mean shifts from the blank were 0.37 V off, where predicting no shift gives 0.29, though the three came out in the measured order. From the stack with no layer, which wasn't the check's zero, they were 0.20 V off. The measured values were interpolated or scaled from other doses, and the other elements and quantities are unchecked at this one. Measured with Al alone, in other stacks: +40 mV for each 10¹⁴/cm² (Suarez-Segovia et al., IEEE Electron Device Letters), and +0.12 V for 0.56 nm of its oxide (Zheng et al., IEEE Transactions on Electron Devices, 2022). Measured with Ta alone, in other stacks: about +0.1 V from a cap of unknown dose (Sato et al., VLSI Symposium 2008).", "limits": "There is no silicon channel, gate metal or fixed charge, and the layer was put at the interface by hand. The potentials have no explicit long-range electrostatics. PET-MAD's energies favour large dipoles more than r²SCAN's do, so it probably exaggerates differences between layers. The slab's free faces can set its gap. The melt's height is fixed by an assumed volume for each oxide, which the added thickness mostly repeats.", "note": "This is one small glass. Its step scatters from glass to glass by 0.6 to 1.2 V, depending on the layer, so only the mean of many is a prediction. A state's shares are as the DFT code divides it among the atoms, and another division would give other shares.", "zero_of_the_shifts": "The blank only adds HfO₂ to HfO₂, which should shift nothing, yet its vacuum step lies 0.41 ± 0.05 V from that of the stack with no layer, for an unknown cause. So the zero of these shifts is unsure by about that much, and those from the blank were mostly more negative than the measured ones.", "threshold_shift_of_all_cells_V": {"mean": 0.024, "standard_error": 0.073, "cells": 128, "mean_from_the_stack_with_no_layer": 0.434}, "r2SCAN": {"vacuum_step_hafnia_less_silica_eV": -0.658, "slab_gap_eV": 3.767, "highest_filled_state_shares": {"Si": 0.0, "O": 0.94, "Hf": 0.05, "Ta": 0.01, "Al": 0.0}, "lowest_empty_state_shares": {"Si": 0.01, "O": 0.35, "Hf": 0.07, "Ta": 0.56, "Al": 0.01}, "threshold_shift_V": -0.388, "largest_force_left_eV_per_angstrom": 0.075, "dopants": {"Al": {"effective_coordination_number": 4.08, "oxygen_bond_angstrom": 1.795, "share_of_its_oxygens_on_Si": 0.38, "share_of_its_oxygens_on_Hf": 0.54}, "Ta": {"effective_coordination_number": 5.06, "oxygen_bond_angstrom": 1.943, "share_of_its_oxygens_on_Si": 0.3, "share_of_its_oxygens_on_Hf": 0.44}}, "Si_O_Si_bridges": 41, "oxygens_on_one_Si": 14, "O_O_bonds": 0}, "structure_from_the_learned_potentials": {"cell_angstrom": [10.5, 10.5, 30.0], "elements": "Si O O Si Si Si Si O O Si Si O Si O O O O O O Si O O Si O O O O Si O Si O Si O O O O O O Si O O O Si O Si O Si Si O Si O Si Si O O Si O O O O O O O Si O Si O O O O O O O O O Hf Hf Hf O O O Hf O Hf O Hf O Hf Hf Hf O O O Hf O O Hf Hf O O Hf Hf O O O Hf O O Hf O O Hf O O O O O Hf Hf O O Hf O O Hf O O Hf Hf O O O O O O O O O O O Hf O O O O O Ta Al O O O O O Al Ta Al O O Al O Al O Ta Ta O O O O O O Ta O O Al O O O O Ta O", "tags": "000110000011010101110110011001011111011101001111100011011110010010101010121212222212222122112112112121211122111211212122112212222111211211211122111111111111111111111111111111111111", "positions_angstrom": [[0.76, 0.581, 5.765], [4.452, 4.374, 7.931], [8.65, 3.185, 6.654], [3.456, 1.879, 13.694], [9.469, 5.209, 10.227], [4.683, 7.5, 6.464], [5.706, 1.906, 5.857], [0.191, 9.733, 6.472], [2.17, 0.05, 5.112], [8.631, 1.666, 6.065], [6.428, 7.522, 10.442], [4.812, 7.702, 10.236], [9.533, 9.768, 7.614], [10.433, 5.63, 13.73], [4.379, 6.017, 5.851], [0.167, 4.751, 11.228], [1.183, 1.844, 6.69], [10.298, 9.73, 9.124], [6.746, 6.718, 11.794], [6.002, 0.123, 13.407], [5.341, 3.475, 5.593], [6.044, 0.128, 9.279], [7.006, 5.14, 12.12], [3.704, 10.429, 7.367], [3.813, 7.754, 7.82], [3.03, 1.466, 12.166], [9.781, 6.787, 9.907], [9.352, 4.511, 7.258], [2.787, 3.875, 5.954], [0.902, 5.529, 12.432], [4.206, 8.718, 5.474], [8.636, 0.03, 15.129], [8.698, 0.565, 10.614], [7.784, 4.908, 13.569], [10.111, 0.369, 14.437], [6.27, 0.535, 11.842], [7.197, 1.58, 5.314], [7.28, 8.886, 10.644], [3.278, 4.241, 9.115], [5.582, 4.417, 12.102], [8.646, 0.603, 7.307], [2.362, 5.01, 12.568], [1.56, 3.396, 6.901], [2.054, 3.38, 8.447], [3.468, 7.361, 9.361], [2.549, 2.862, 18.904], [1.084, 8.551, 12.965], [2.686, 1.78, 10.633], [2.133, 8.153, 9.75], [7.62, 7.162, 7.613], [9.89, 1.242, 5.072], [4.726, 0.668, 8.397], [7.074, 10.477, 10.561], [6.239, 6.195, 17.719], [8.622, 8.436, 7.61], [10.307, 0.183, 10.509], [7.036, 6.825, 9.09], [3.624, 1.025, 9.548], [3.278, 3.332, 10.475], [9.582, 4.357, 8.854], [0.354, 4.46, 6.622], [2.635, 8.874, 13.213], [4.675, 0.869, 5.138], [4.265, 4.461, 6.306], [0.295, 9.424, 11.592], [3.661, 10.243, 5.742], [3.081, 5.776, 9.556], [8.454, 5.859, 7.029], [0.402, 8.254, 14.355], [5.608, 1.663, 7.474], [8.082, 4.751, 10.945], [6.298, 7.531, 6.726], [10.357, 6.811, 19.154], [6.483, 1.601, 24.926], [4.024, 1.865, 16.671], [5.045, 1.6, 23.4], [6.22, 5.258, 19.578], [10.3, 5.096, 23.396], [6.157, 10.349, 23.113], [8.928, 5.094, 24.864], [3.631, 6.856, 22.921], [10.295, 1.6, 23.397], [9.921, 1.562, 21.19], [5.042, 8.602, 23.406], [3.629, 10.353, 22.918], [7.63, 10.349, 24.498], [8.889, 3.34, 22.913], [3.273, 6.783, 20.777], [7.633, 6.848, 24.498], [7.633, 3.345, 24.496], [8.322, 2.194, 19.064], [7.817, 8.34, 18.301], [3.671, 8.605, 24.878], [10.0, 5.036, 18.064], [8.401, 5.148, 19.329], [8.883, 6.85, 22.914], [3.486, 10.394, 20.759], [6.328, 1.854, 19.706], [1.231, 8.6, 24.925], [9.958, 5.082, 21.358], [2.38, 6.85, 24.503], [9.004, 3.392, 20.69], [6.166, 3.348, 23.105], [7.046, 3.526, 20.74], [2.213, 8.646, 20.956], [3.542, 3.448, 20.753], [0.916, 3.348, 23.105], [6.488, 5.096, 24.926], [0.896, 1.523, 19.426], [4.939, 0.295, 19.188], [1.327, 3.506, 16.413], [2.382, 3.348, 24.499], [3.477, 9.891, 16.345], [4.858, 8.81, 21.213], [0.909, 6.85, 23.112], [7.097, 7.022, 20.573], [0.907, 10.351, 23.112], [9.045, 6.749, 20.749], [2.378, 10.351, 24.502], [8.923, 8.6, 24.869], [4.79, 6.744, 19.51], [6.311, 8.726, 19.732], [3.673, 1.6, 24.874], [3.638, 3.346, 22.917], [4.184, 6.942, 17.481], [6.158, 6.851, 23.115], [1.236, 5.097, 24.925], [10.294, 8.601, 23.398], [5.049, 5.097, 23.401], [2.544, 7.33, 18.772], [4.856, 5.077, 21.308], [9.842, 8.604, 21.175], [8.879, 10.351, 22.911], [2.358, 5.051, 20.69], [4.858, 1.619, 21.272], [6.483, 8.599, 24.928], [0.049, 3.431, 19.161], [5.303, 7.554, 15.77], [1.23, 1.603, 24.927], [8.035, 6.51, 15.706], [0.929, 8.551, 19.331], [7.409, 10.379, 20.346], [3.677, 5.099, 24.87], [8.923, 1.595, 24.871], [2.286, 10.322, 18.939], [6.407, 1.702, 17.6], [5.028, 0.196, 17.173], [9.133, 10.348, 20.904], [2.23, 1.546, 20.953], [8.536, 9.028, 15.694], [2.057, 1.556, 14.53], [0.02, 6.033, 16.346], [8.691, 4.003, 16.806], [0.943, 7.528, 15.884], [0.397, 1.872, 15.382], [1.964, 10.148, 17.163], [0.897, 8.757, 17.192], [8.861, 1.25, 16.256], [0.527, 7.92, 10.33], [5.045, 3.505, 19.241], [8.05, 2.348, 17.327], [9.889, 3.257, 14.655], [3.014, 3.337, 17.165], [4.06, 7.978, 14.318], [3.821, 3.395, 14.022], [0.967, 1.11, 17.145], [0.945, 7.176, 11.994], [6.336, 9.916, 16.179], [3.758, 5.013, 17.117], [5.438, 9.101, 13.549], [9.081, 5.08, 14.947], [5.252, 8.738, 17.999], [1.045, 1.267, 10.467], [4.052, 4.739, 12.937], [7.464, 0.401, 14.067], [10.274, 10.314, 19.456], [4.791, 1.007, 14.037], [4.324, 6.428, 13.473], [7.122, 7.964, 16.61], [2.738, 7.336, 15.716]]}, "structure_after_r2SCAN": {"cell_angstrom": [10.5, 10.5, 30.0], "elements": "Si O O Si Si Si Si O O Si Si O Si O O O O O O Si O O Si O O O O Si O Si O Si O O O O O O Si O O O Si O Si O Si Si O Si O Si Si O O Si O O O O O O O Si O Si O O O O O O O O O Hf Hf Hf O O O Hf O Hf O Hf O Hf Hf Hf O O O Hf O O Hf Hf O O Hf Hf O O O Hf O O Hf O O Hf O O O O O Hf Hf O O Hf O O Hf O O Hf Hf O O O O O O O O O O O Hf O O O O O Ta Al O O O O O Al Ta Al O O Al O Al O Ta Ta O O O O O O Ta O O Al O O O O Ta O", "tags": "000110000011010101110110011001011111011101001111100011011110010010101010121212222212222122112112112121211122111211212122112212222111211211211122111111111111111111111111111111111111", "positions_angstrom": [[0.76, 0.581, 5.765], [4.452, 4.374, 7.931], [8.65, 3.185, 6.654], [3.513, 1.929, 13.625], [9.476, 5.255, 10.192], [4.683, 7.5, 6.464], [5.706, 1.906, 5.857], [0.191, 9.733, 6.472], [2.17, 0.05, 5.112], [8.631, 1.666, 6.065], [6.416, 7.582, 10.425], [4.796, 7.754, 10.233], [9.533, 9.768, 7.614], [10.324, 5.809, 13.532], [4.379, 6.017, 5.851], [0.216, 4.798, 11.13], [1.183, 1.844, 6.69], [10.315, 9.734, 9.099], [6.748, 6.771, 11.765], [6.048, 0.206, 13.244], [5.341, 3.475, 5.593], [6.044, 0.063, 9.2], [6.972, 5.184, 12.045], [3.704, 10.429, 7.367], [3.813, 7.754, 7.82], [3.096, 1.486, 12.106], [9.764, 6.828, 9.835], [9.352, 4.511, 7.258], [2.787, 3.875, 5.954], [0.896, 5.616, 12.337], [4.206, 8.718, 5.474], [8.708, 0.175, 14.917], [8.707, 0.612, 10.51], [7.676, 4.948, 13.518], [10.168, 0.515, 14.216], [6.262, 0.678, 11.688], [7.197, 1.58, 5.314], [7.29, 8.935, 10.634], [3.27, 4.272, 9.106], [5.547, 4.468, 11.944], [8.646, 0.603, 7.307], [2.316, 5.039, 12.596], [1.56, 3.396, 6.901], [2.054, 3.38, 8.447], [3.459, 7.396, 9.355], [2.504, 3.134, 18.605], [1.106, 8.636, 12.802], [2.698, 1.825, 10.602], [2.12, 8.209, 9.667], [7.62, 7.162, 7.613], [9.89, 1.242, 5.072], [4.726, 0.668, 8.397], [7.086, 10.52, 10.475], [6.258, 6.448, 17.48], [8.622, 8.436, 7.61], [10.315, 0.238, 10.459], [7.017, 6.855, 9.085], [3.646, 1.081, 9.526], [3.268, 3.385, 10.475], [9.582, 4.357, 8.854], [0.354, 4.46, 6.622], [2.655, 8.982, 13.006], [4.675, 0.869, 5.138], [4.265, 4.461, 6.306], [0.284, 9.479, 11.503], [3.661, 10.243, 5.742], [3.068, 5.809, 9.544], [8.454, 5.859, 7.029], [0.39, 8.378, 14.172], [5.608, 1.663, 7.474], [8.099, 4.804, 10.922], [6.298, 7.531, 6.726], [10.332, 7.07, 18.924], [6.406, 1.875, 24.64], [4.048, 2.052, 16.432], [4.968, 1.874, 23.115], [6.173, 5.499, 19.305], [10.223, 5.369, 23.11], [6.08, 10.622, 22.828], [8.851, 5.368, 24.579], [3.554, 7.129, 22.635], [10.218, 1.873, 23.112], [9.865, 1.83, 20.919], [4.966, 8.875, 23.12], [3.552, 10.627, 22.632], [7.553, 10.622, 24.213], [8.812, 3.613, 22.627], [3.232, 7.044, 20.493], [7.556, 7.121, 24.213], [7.557, 3.618, 24.211], [8.297, 2.441, 18.811], [7.835, 8.555, 18.124], [3.595, 8.879, 24.592], [9.964, 5.315, 17.879], [8.336, 5.408, 19.078], [8.806, 7.123, 22.628], [3.428, 10.656, 20.481], [6.284, 2.09, 19.421], [1.154, 8.874, 24.64], [9.888, 5.358, 21.075], [2.303, 7.123, 24.217], [8.943, 3.656, 20.436], [6.089, 3.622, 22.819], [6.982, 3.753, 20.46], [2.15, 8.907, 20.695], [3.486, 3.704, 20.455], [0.84, 3.621, 22.82], [6.412, 5.37, 24.64], [0.851, 1.796, 19.151], [4.905, 0.505, 18.899], [1.476, 3.67, 16.035], [2.305, 3.621, 24.214], [3.475, 10.072, 16.168], [4.794, 9.057, 20.93], [0.832, 7.123, 22.827], [7.024, 7.266, 20.336], [0.83, 10.624, 22.826], [8.971, 7.029, 20.484], [2.301, 10.624, 24.216], [8.847, 8.873, 24.583], [4.75, 6.99, 19.226], [6.282, 8.978, 19.495], [3.596, 1.874, 24.589], [3.561, 3.62, 22.631], [4.142, 7.2, 17.224], [6.081, 7.124, 22.829], [1.16, 5.371, 24.64], [10.217, 8.874, 23.112], [4.972, 5.371, 23.116], [2.512, 7.6, 18.512], [4.803, 5.326, 21.015], [9.767, 8.883, 20.9], [8.803, 10.624, 22.626], [2.316, 5.314, 20.399], [4.81, 1.883, 20.972], [6.407, 8.872, 24.643], [0.019, 3.703, 18.916], [5.307, 7.734, 15.529], [1.154, 1.877, 24.641], [8.056, 6.708, 15.53], [0.875, 8.822, 19.08], [7.359, 10.645, 20.09], [3.6, 5.372, 24.585], [8.846, 1.868, 24.586], [2.248, 10.578, 18.694], [6.427, 1.884, 17.32], [5.058, 0.388, 16.896], [9.084, 10.624, 20.63], [2.19, 1.824, 20.676], [8.599, 9.208, 15.559], [2.109, 1.576, 14.406], [0.06, 6.21, 16.157], [8.707, 4.185, 16.582], [0.945, 7.721, 15.704], [0.424, 2.061, 15.159], [1.951, 10.402, 16.924], [0.884, 9.008, 16.944], [8.875, 1.447, 15.992], [0.502, 7.987, 10.21], [4.997, 3.739, 18.915], [8.065, 2.535, 17.076], [9.932, 3.435, 14.422], [3.105, 3.575, 16.894], [4.087, 8.072, 14.068], [3.884, 3.452, 13.93], [0.919, 1.352, 16.945], [1.004, 7.241, 11.854], [6.354, 10.072, 15.892], [3.807, 5.276, 16.847], [5.466, 9.19, 13.279], [9.041, 5.235, 14.793], [5.314, 8.951, 17.728], [1.056, 1.313, 10.426], [4.034, 4.785, 12.814], [7.544, 0.462, 13.82], [10.23, 10.584, 19.192], [4.87, 1.075, 13.963], [4.322, 6.489, 13.272], [7.127, 8.171, 16.432], [2.737, 7.533, 15.48]]}, "run_times": ["melt and quench of 2 cells with the learned potential PET-MAD, 64 runs (180 atoms): 3,320 to 6,117 s each on 4 vCPUs (AMD EPYC, Intel Xeon).", "r²SCAN relaxation, 128 runs (180 atoms): 128 to 906 s each on 16 vCPUs (AMD EPYC, Intel Xeon).", "HSE06 single point, 4 runs (180 atoms): 454 to 671 s each on 16 vCPUs (AMD EPYC)."]}